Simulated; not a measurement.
{"formula": "LiV3Cl8", "space_group": "R-3m", "property": "relaxed structure and formation energy", "method": {"name": "r²SCAN+U+rVV10 (U = 1 eV on V)", "program": "our DFT code", "known_error": "On oxides and halides with a U in our tests, it missed measured formation enthalpies by 0.03 eV per atom and volumes by 2% on average. Its competing phases and elements may have used any of our builds. Put on one zero, their energies agreed within 0.13 meV per atom in nine of ten, but about one magnetic run in fifty ended in another state."}, "notes": ["The hull is built from a list of measured and predicted phases of these elements, in the same method. Most of those were relaxed by a learned potential and then loosely by DFT, which in a few left the potential's cell as it was.", "The energies of the metals with a U, and of O₂, F₂ and Cl₂, each have a shift that is fitted to measured formation enthalpies.", "The states at the Fermi level are averaged over about 0.1 eV.", "A label such as Cl1 counts that element's sites, in the structure's order.", "The formation energy is relative to bcc Li, V's fitted energy and Cl₂'s fitted energy.", "r²SCAN+U+rVV10 can choose the wrong magnetic order, or give one to a crystal that really has none."], "caution": "Some of these results are doubtful; see the notes after them.", "values": {"formation_energy_eV_per_atom": -1.66, "energy_above_hull_meV_per_atom": 0, "band_gap_eV": 0.0, "states_at_fermi_level_per_eV_per_atom": 0.27, "unenhanced_sommerfeld_coefficient_mJ_per_K2_per_mol_of_atoms": 0.63, "density_g_per_cm3": 2.87, "volume_Å3_per_atom": 21.38, "magnetic_order": "ferromagnetic", "kind_of_order_is_decided_in_this_method": false, "net_moment_μB_per_formula_unit": 8.0, "dimensions_of_bonding": 2, "is_polar": false, "nearest_neighbours_Å": {"V–Cl": 2.44, "Li–Cl": 2.52}, "neighbours": {"Li": "6 Cl at 2.52 Å [LiCl₆ octahedron, angles 85 to 95°]", "V": "6 Cl (4 at 2.44 and 2 at 2.49 Å) [VCl₆ octahedron, angles 87 to 93°]", "Cl1": "3 V at 2.49 Å", "Cl2": "2 V at 2.44 Å and 1 Li at 2.52 Å"}, "shortest_distances_of_other_pairs_Å": {"Li–V": 3.59, "V–V": 3.59}, "lowest_mixture_of_other_formulas": [{"formula": "VCl2", "space_group": "P-3m1", "share_of_atoms": 0.5, "formation_energy_eV_per_atom": -1.623, "structure_is_from": "the Materials Project"}, {"formula": "VCl3", "space_group": "P-1", "share_of_atoms": 0.267, "formation_energy_eV_per_atom": -1.498, "structure_is_from": "the Materials Project"}, {"formula": "Li5VCl8", "space_group": "Cmmm", "share_of_atoms": 0.233, "formation_energy_eV_per_atom": -1.908, "structure_is_by_analogy": true}], "energy_above_that_mixture_meV_per_atom": -4}, "structure": {"cell": {"a": 7.179, "c": 17.241}, "sites": [["Li", "3a", 0, 0, 0], ["V", "9e", 0.5, 0, 0], ["Cl", "6c", 0, 0, 0.2529], ["Cl", "18h", 0.1613, 0.8387, 0.5894]], "relaxed_in": "r²SCAN+U+rVV10 (U = 1 eV on V)", "before_relaxation": {"source": "a guess, made by putting other elements into another crystal's structure, and relaxing or resizing it with learned potentials", "space_group": "C2/m", "cell": {"a": 12.501, "b": 7.217, "c": 7.562, "beta": 124.1}, "sites": [["Li", "2a", 0, 0, 0], ["V", "2b", 0, 0.5, 0], ["V", "4e", 0.25, 0.25, 0], ["Cl", "4i", 0.2447, 0, 0.2139], ["Cl", "4i", 0.2588, 0, 0.7804], ["Cl", "8j", 0.0135, 0.2582, 0.786]]}}, "repeats": [{"of": "relaxation and ground state", "report": ["VASP relaxed LiV₃Cl₈ again in r²SCAN+U+rVV10, from our DFT code's structure and magnetic order, with VASP's own PAW files. Our DFT code's values are in brackets.", "It has space group R-3m, with a = 7.174 Å (7.179 Å), c = 17.247 Å (17.241 Å), and no atom shifted by more than 0.001 Å within the cell.", "Formation energy: −1.641 eV per atom (−1.660).", "Volume: 21.35 Å³ per atom (21.38).", "Gap: 0.00 eV (0.00).", "Net moment: 8.00 μB per formula unit (8.00).", "Largest site moment: 2.27 μB (2.27).", "VASP's U acts within its atomic spheres, on other orbitals than our DFT code's, so the codes differ more than they would without a U. VASP's fitted energies for V and Cl were matched to our DFT code's results, so the formation energies agree partly by construction.", "The repeat ended in the magnetic order that it was started in.", "VASP can't search for the lowest filling of the d orbitals, so it was started from the one that our DFT code found, and kept that. Started from free atoms instead, it finds the same filling."], "run_times": {"this_calculation": ["The learned potential PET-OMat, finite-difference Hessian to precondition DFT's relaxation (12 atoms): 10 s on 4 vCPUs (Intel Xeon)."]}}], "notes_on_the_results": {"notes": ["DFT reaches this structure both by itself and after a learned potential has taken the relaxation's first steps. No distortion of lower symmetry was looked for, except any that an order of spins or orbitals brings, so the crystal may be unstable against one.", "The crystal's relaxation began in space group C2/m with 12 atoms in the primitive cell, and ended within 0.03 Å of the higher symmetry of space group R-3m.", "Through its 6 Cl, Li shares edges with 6 V. Through its 6 Cl, V shares edges with 2 Li and 4 V.", "The strongest bonds, judged by their lengths, form layers, and the shortest contact between those is Cl–Cl at 3.68 Å.", "No other structure of this formula was found to lie lower.", "The magnetic order is undecided, since the lowest states are too close to rank with confidence.", "Occupations of the d shells' natural orbitals, out of 1 for each spin, with U = 1 eV on V: V, majority 0.99 × 2, 0.72, 0.22, 0.18 and minority 0.17, 0.15, 0.05, 0.04 × 2.", "The electrons with a U may settle in several states, and this is the lowest that a search found in this cell.", "Any gap is under 0.05 eV. Its Fermi level lies about 0.2 eV below a gap of about 2.4 eV, with 1 hole between them for every 12 atoms.", "The crystal comes out as a metal with its U, which suits insulators: a U favours moments, and an order of charges or orbitals that would open a gap can be missed."]}, "run_times": {"relaxation_and_ground_state": ["The learned potential PET-OMat, first guess at the structure, which DFT may not use (12 atoms): 10 s on 4 vCPUs (AMD EPYC).", "Our DFT code, r²SCAN+U+rVV10 single point, 8 runs (12 atoms): from 7 s (4×4×4 k-mesh, light settings) to 15 s (36 k-points, spin-polarised) on 4 vCPUs (AMD EPYC), summing to 83 s.", "Our DFT code, r²SCAN+U+rVV10 single point, 12 runs (spin-polarised, light settings): from 6 s (12 atoms, 4×4×4 k-mesh) to 15 s (24 atoms, 32 k-points) on 16 vCPUs (AMD EPYC), summing to 2.1 min.", "Our DFT code, r²SCAN+U+rVV10 search for the lowest filling of the orbitals, 3 runs (12 atoms, 2×2×2 k-mesh, spin-polarised, light settings): 11 to 32 s each on 4 vCPUs (AMD EPYC), summing to 74 s.", "Our DFT code, r²SCAN+U+rVV10 relaxation, 12 runs (spin-polarised): from 11 s (12 atoms, 196 k-points, 2 steps) to 67 s (24 atoms, 256 k-points, 2 steps) on 16 vCPUs (AMD EPYC), summing to 5.3 min.", "Our DFT code, r²SCAN+U+rVV10 single point with band energies, 2 runs (12 atoms, 8×8×8 k-mesh, spin-polarised): 18 s (bands at 111 k-points) and 21 s (bands at 14 k-points) on 16 vCPUs (AMD EPYC).", "Together these used 2.3 vCPU-hours."]}}